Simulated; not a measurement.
{"material": "amorphous Sn₇Te₆₂S₃₁", "nominal_atomic_percent": {"S": 31.0, "Sn": 7.0, "Te": 62.0}, "how_its_cells_were_made": "A learned potential (a NEP) cooled 6 melts of about 100 atoms (starting temperature 1200 K) at 0.7 K/ps, under 0.3 GPa, and another, PET-MAD, annealed them. VASP, in r²SCAN+rVV10 without spin, then relaxed each glass's atoms and volume at 0 K. The melts were cooled under a load, which was chosen to bring six trial glasses near their measured densities. So fast a quench leaves more disorder than a real glass has, and the composition may really crystallise or unmix.", "cell": "Number 5 of 6. One cell's values scatter about the glass's.", "atoms_in_the_cell": {"S": 31, "Sn": 7, "Te": 62}, "structure": {"method": "A learned potential's quench, last relaxed in r²SCAN+rVV10 by our DFT code.", "cubic_cell_side_angstrom": 14.886, "positions_angstrom": {"S": [[13.27, 8.27, 4.82], [13.02, 7.82, 0.58], [7.97, 1.85, 3.24], [9.98, 14.19, 2.95], [10.49, 12.59, 12.03], [14.57, 9.31, 7.84], [7.81, 11.52, 7.12], [12.06, 11.85, 6.31], [6.69, 5.48, 4.89], [11.53, 10.81, 2.55], [11.04, 6.59, 7.72], [2.74, 8.22, 9.92], [13.57, 12.23, 10.13], [4.87, 4.98, 13.39], [1.32, 5.21, 5.91], [3.1, 4.01, 10.83], [14.26, 9.07, 1.56], [4.32, 9.84, 3.42], [14.21, 8.97, 12.05], [10.79, 9.24, 13.09], [12.97, 3.71, 0.88], [1.99, 11.56, 1.2], [4.25, 3.09, 3.32], [1.33, 6.43, 0.04], [14.53, 2.75, 1.75], [11.03, 9.74, 9.68], [14.2, 5.04, 5.58], [8.08, 0.13, 12.76], [13.35, 11.77, 13.94], [14.44, 6.11, 9.07], [8.37, 12.01, 0.04]], "Sn": [[11.53, 9.94, 4.85], [8.82, 10.63, 12.92], [12.75, 10.85, 8.38], [0.3, 8.25, 10.0], [11.54, 7.01, 10.21], [12.34, 10.72, 11.78], [13.28, 6.94, 6.93]], "Te": [[3.42, 0.69, 0.83], [7.21, 8.24, 13.77], [14.6, 5.21, 12.63], [6.93, 2.42, 0.97], [6.14, 2.97, 12.95], [3.09, 7.87, 6.57], [10.75, 2.97, 8.14], [2.52, 1.61, 4.19], [8.97, 8.98, 5.35], [10.6, 5.48, 13.59], [6.95, 11.28, 10.86], [6.77, 12.96, 3.25], [8.06, 0.11, 8.76], [9.71, 3.24, 2.32], [9.77, 6.74, 3.99], [3.8, 8.22, 12.08], [6.72, 13.54, 14.07], [4.19, 0.15, 5.94], [9.34, 1.45, 14.49], [4.32, 3.12, 7.43], [7.8, 3.58, 5.93], [2.42, 4.91, 1.58], [12.24, 3.91, 11.82], [12.18, 13.14, 2.81], [1.77, 14.15, 11.1], [0.75, 12.86, 2.76], [13.08, 14.87, 6.69], [11.58, 3.19, 4.41], [1.11, 11.57, 5.21], [6.77, 8.34, 8.66], [1.56, 3.14, 12.43], [1.65, 12.68, 13.54], [0.84, 0.2, 14.82], [6.42, 8.23, 2.79], [12.59, 5.86, 2.04], [4.3, 5.05, 4.88], [9.18, 12.42, 8.84], [8.99, 12.98, 4.93], [11.51, 13.23, 14.24], [4.29, 1.36, 9.74], [2.73, 12.26, 9.4], [12.34, 0.92, 13.45], [4.25, 0.89, 13.04], [14.67, 2.09, 7.8], [4.47, 12.56, 4.66], [8.01, 4.42, 8.72], [0.9, 14.09, 6.39], [5.03, 9.8, 7.04], [8.63, 7.08, 1.34], [4.61, 10.83, 12.47], [9.54, 0.81, 6.48], [11.09, 1.03, 10.09], [8.99, 6.08, 11.41], [2.42, 8.5, 3.77], [4.98, 5.58, 0.85], [5.14, 13.74, 8.77], [5.53, 5.89, 8.81], [13.88, 1.53, 10.48], [1.68, 8.79, 0.63], [13.61, 1.43, 3.87], [5.43, 9.56, 0.55], [1.99, 4.51, 8.39]]}}, "density": {"method": "The volume that VASP's r²SCAN+rVV10 gave after the learned potential's quench.", "known_error": "It was about 4% under the measured density in 32 chalcogenide glasses and films.", "g_per_cm3": 4.9}, "thermal_conductivity": {"method": "Calculated by the harmonic theory of Allen and Feldman, in r²SCAN+rVV10 without spin, by our plane-wave PAW DFT code. That relaxed the cell's atoms again at its volume, to 0.003 eV/Å, and found its force constants by perturbation theory, at 300 eV and Γ. They were interpolated to 4×4×4 wavevectors. The long-ranged forces of the Born charges are left out in this cell, where the filled and empty levels at that k-point, which may be a defect's, lie within 0.5 eV, and the levels there are smeared by 0.05 eV. A mode's diffusivity sums its couplings to the others by the heat flux, and we gave that sum's delta function a Gaussian's standard deviation of 0.31 meV, which is four spacings of the lower half of the modes. The modes have Bose–Einstein statistics, and the structure is frozen at every temperature. Anharmonicity, the long free paths of sound waves, any electrons' heat and a film's interfaces are left out.", "known_error": "It usually reads low, and it failed its check on changes. For about 35 chalcogenide glasses and films at room temperature, it gave a median of about 0.75 of the measured value, and 0.6 to 1.15 for eight in ten. Most bulk selenides read about 0.7, as did Ge₂Sb₂Te₅, the best-measured film, while one laboratory's films and two Te-rich glasses mostly read high. It followed the changes among bulk Ge–Ga–Se glasses, but among like tellurides it did worse than assuming none. Other temperatures are unchecked, and many such glasses soften or crystallise below 600 K.", "cautions": ["Some of these results are doubtful; see the notes after them."], "at_300_k_w_per_m_k": 0.145, "along_x_y_and_z_at_300_k_w_per_m_k": [0.148, 0.143, 0.144], "by_temperature_w_per_m_k": {"100 K": 0.137, "150 K": 0.141, "200 K": 0.143, "250 K": 0.144, "300 K": 0.145, "400 K": 0.145, "500 K": 0.146, "600 K": 0.146}, "notes_on_the_results": {"cautions": ["In this cell, some interpolated modes away from Γ are imaginary, and are left out."]}}, "run_times": ["r²SCAN+rVV10 relaxation, perturbation theory and Allen–Feldman sums in our DFT code (100 atoms): 919 s on 16 vCPUs (AMD EPYC)."]}